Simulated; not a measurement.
{"formula": "Ag8GeS6", "space_group": "Pna2_1", "property": "each d shell's own U and V, and the gap and moments with them", "method": {"name": "linear response for U and V in r²SCAN, starting from the crystal as relaxed in r²SCAN", "program": "dft", "settings": {"element": "Ag"}, "run_in": "r²SCAN+U+V", "as_run": ["Linear response in the DFT code, in r²SCAN, gives this crystal no U. Ag has a full d shell, with every orbital at least 96% filled, and a full shell barely responds to a shift of its levels, so that a U from it would mean nothing."], "in_general": "U, the repulsion within a d shell, and V, that with the ligands' p shells, come from their occupations' response to shifted levels, self-consistently in r²SCAN, on the ground state's structure and magnetic order. A U belongs to its functional and orbitals, here the 2+ ions'. Gaps missed measured ones by 0.4 eV on average in chlorides, bromides and chalcogenides, and 1 in oxides. MnF₂'s is over 3 eV too narrow. The DFT code calculates the states, their responses and each U and V. Our own scripts take means, gaps and orbitals' shares from its outputs, and the middle of any V that it gives only as a range."}, "values": {"mean_U_by_linear_response_in_r²SCAN_in_eV": null, "mean_V_to_the_ligands_by_linear_response_in_r²SCAN_in_eV": null, "band_gap_by_r²SCAN+U+V_in_eV": null, "band_gap_by_r²SCAN+U_with_its_own_U_and_no_V_in_eV": null, "largest_moment_of_an_atom_by_r²SCAN+U+V_in_μB": null}, "structure": {"cell": {"a": 15.187, "b": 7.489, "c": 10.618}, "sites": [["Ag", "4a", 0.0137, 0.0175, 0], ["Ag", "4a", 0.059, 0.2337, 0.2236], ["Ag", "4a", 0.0683, 0.5725, 0.9048], ["Ag", "4a", 0.0911, 0.6064, 0.5825], ["Ag", "4a", 0.1324, 0.2698, 0.7582], ["Ag", "4a", 0.2234, 0.0057, 0.9714], ["Ag", "4a", 0.2305, 0.8765, 0.5755], ["Ag", "4a", 0.2407, 0.6353, 0.7945], ["Ge", "4a", 0.1234, 0.7317, 0.2372], ["S", "4a", 0.004, 0.7274, 0.1164], ["S", "4a", 0.1139, 0.8259, 0.7549], ["S", "4a", 0.1204, 0.2709, -0.0056], ["S", "4a", 0.1217, 0.4942, 0.3631], ["S", "4a", 0.1276, 0.9727, 0.3612], ["S", "4a", 0.2402, 0.7286, 0.1125]], "relaxed_in": "r²SCAN", "starting_structure": "a measured one from the Crystallography Open Database"}, "notes_on_the_results": {"notes": ["Linear response in the DFT code, in r²SCAN, gives this crystal no U. Ag has a full d shell, with every orbital at least 96% filled, and a full shell barely responds to a shift of its levels, so that a U from it would mean nothing."]}, "run_times": {"this_calculation": ["r²SCAN+U+V ground state (60 atoms, 4 k-points): 43 s on 60 vCPUs (AMD EPYC)."]}}